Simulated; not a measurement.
{"formula": "CaPd2AsP", "space_group": "I4mm", "property": "optical response and colour of a metal", "method": {"name": "r²SCAN", "program": "dft", "known_error": "In our tests on 21 metals, its reflectance near 633 nm missed the measured one by 4 percentage points in the median, but by 19 to 28 in copper, TiN and AuAl₂, and in an earlier test by 38 in VN."}, "notes": ["The spectrum is that of independent particles, without local fields or spin–orbit coupling. The free electrons' damping isn't calculated, but taken as 0.1 eV. The transitions between bands are smeared by 0.1 eV, and their lifetimes, which would smooth peaks and dips, are left out.", "A reflectance is a flat surface's at normal incidence, and the colour is that of its mirror reflection in daylight. They and ε are means over polarisations. The film is free-standing and has that mean ε, and the sunlight is AM1.5G. The sphere is far smaller than the wavelength, and a value for a range is a mean over photon energy. The dip is the lowest clear local minimum from 390 to 750 nm, and its place is only rough.", "The lowest plasmon is taken as the first energy at which ε₁ rises through zero with an ε₂ under 2, or under 5 if that zero is sharp. The strongest peak of energy loss can lie far higher. Over 8 eV ε₁ often grazes zero, so the plasmon can be many eV wide, and another zero could have counted. Its energy hasn't been tested against measurement."], "structure": {"cell": {"a": 4.212, "c": 10.023}, "sites": [["Ca", "2a", 0, 0, 0], ["Pd", "4b", 0, 0.5, 0.2412], ["As", "2a", 0, 0, 0.3891], ["P", "2a", 0, 0, 0.6209]], "relaxed_in": "r²SCAN", "starting_structure": "a calculated one from the Open Quantum Materials Database"}, "values": {"unscreened_plasma_energy_of_free_electrons_eV": 4.96, "least_unscreened_plasma_energy_over_polarisations_eV": 4.38, "polarisation_of_plasmon_and_onset": "along c", "lowest_plasmon_eV": 14.53, "interband_onset_eV": null, "reflectance_percent": {"450 nm": 39, "550 nm": 49, "633 nm": 47, "650 nm": 45}, "permittivity_at_633_nm": {"ε1": 1.4, "ε2": 16}, "dip_in_reflectance": {"wavelength_nm": 450, "reflectance_percent": 39}, "interband_ε2": {"0.5 eV": 21, "0.75 eV": 14, "1 eV": 13, "1.25 eV": 13, "1.5 eV": 10, "2 eV": 16, "3 eV": 10, "5 eV": 6.5}, "colour_CIELAB": {"L*": 75, "a*": -1, "b*": 8, "C*": 8}, "sunlight_absorbed_by_an_opaque_piece_percent": 49, "daylight_through_a_10_nm_film_percent": 37, "width_of_hyperbolic_range_eV": 0.11, "absorption_of_a_small_sphere_in_water_um2_per_um3": {"400 to 700 nm": 18, "700 to 1350 nm": 10}, "mean_interband_ε2_from_800_to_2500_nm": 14}, "ground_state": {"method": "r²SCAN", "program": "dft", "energy_above_hull_meV_per_atom": 18, "magnetic_order": "none"}, "notes_on_the_results": {"notes": ["The free electrons' plasma energy is 4.96 eV (4.4 across c and 5.9 along c). The plasmon is given for light polarised along c, where the crystal conducts best. That polarisation's ε₁ first rises through zero at 3.38 eV, but with an ε₂ of 4.3 that is too damped to count as a plasmon. With such a loss a zero counts only if its width is under a fifth of its energy, and this one's width is 0.79 eV. The lowest zero that is sharp, or has little loss, is the plasmon at 14.53 eV.", "Up to 8 eV, the mean ε₂ of the transitions between bands has local peaks of 16 at 2.0 eV and 10 at 3.0 eV. For light polarised along c, the ε₂ of the transitions between bands is already over 1 at 0.3 eV, the lowest energy that is looked at, so no onset is given. A clear window, in which it stays under 1 just above the plasmon, is looked for only where the plasmon lies under 5 eV.", "At 633 nm, by axis, ε is 7.4 + 11i across c and −11 + 26i along c. Depending on the polarisation, it reflects 38% across c and 66% along c, a contrast of 28 points.", "Between 0.5 and 5 eV, a small sphere of it in water absorbs with its most prominent peak at 3.22 eV, where its cross-section for each volume is 38 μm² per μm³ and ε is −2.1 + 4.3i for the polarisation that absorbs most. By 5 eV that cross-section has risen further, to 56. The sphere's plasmon needs ε₁ near −3.5 and a small ε₂.", "From 2.58 eV to 2.69 eV the crystal is hyperbolic: ε₁ is negative for one polarisation and positive for another, and in both larger in size than ε₂. The loss matters least at 2.65 eV, where ε is 7.2 + 5.8i across c and −6.1 + 4.9i along c. Its lower end is set by the positive ε₁, and just beyond it ε is 5.6 + 5.8i across c. Its upper end is set by the negative ε₁, and just beyond it ε is −4.8 + 4.8i along c."]}, "run_times": {"this_property": ["r²SCAN single point with independent-particle optics (5 atoms, 600 k-points, 76 bands, k·p interpolation between the k-points): 43 s on 4 vCPUs (AMD EPYC)."]}}